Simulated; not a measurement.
{"formula": "YOF", "space_group": "P2_1/c", "property": "pair of antisites", "of": {"defect": "F and O on each other's sites", "charge": 0}, "method": {"name": "r²SCAN supercell, relaxed in a fixed cell", "program": "dft", "known_error": "It wasn't checked against measurement; in our tests larger cells changed it by up to 0.52 eV, and may change it by more where the two atoms aren't neighbours or leave their sites."}, "notes": ["Two nearby atoms of unlike elements, from among F and O, were exchanged in a supercell of 72 atoms that repeats every 10.2 Å, and all atoms were relaxed in the fixed cell.", "Only the neutral defect was calculated, though in a crystal with a gap a charged one may cost less.", "The remaining notes are on the crystal's structure and ground state.", "The gap in r²SCAN is typically 20 to 30% too narrow, by our tests."], "caution": "Some of these results are doubtful; see the notes after them.", "values": {"energy_to_exchange_two_nearby_atoms_eV": 0.78}, "structure": {"cell": {"a": 5.607, "b": 5.502, "c": 5.596, "beta": 99.7}, "sites": [["Y", "4e", 0.1953, 0.0245, 0.2863], ["O", "4e", 0.036, 0.7478, 0.51], ["F", "4e", 0.4468, 0.1868, 0.6422]], "relaxed_in": "r²SCAN", "starting_structure": "a calculated one from the Alexandria database"}, "ground_state": {"method": "r²SCAN", "program": "dft", "energy_above_hull_meV_per_atom": 6, "magnetic_order": "none"}, "notes_on_the_results": {"notes": ["The pair is F–O (2.72 Å), whose exchange takes 0.78 eV.", "The mean distance to the atoms that were nearest to each site goes from 2.35 to 2.22 Å with O on F's site (3 Y) and from 2.25 to 2.37 Å with F on O's site (4 Y, which end at 2.29 to 2.49 Å).", "The crystal's gap in r²SCAN is 5.61 eV, and the swap leaves no level deep in it, and no free electrons or holes. Its filled levels lie up to about 0.1 eV above the valence band.", "A learned potential (PET-OMat) gave DFT its first guess, and found no other low minimum by pushing the atoms around this pair, leaving aside any in which it goes back. The relaxation kept any symmetry that the pair has, which may be all that stops its atoms from going back.", "The remaining notes are on the crystal's structure and ground state.", "The crystal lies 6 meV per atom above another structure of this formula, a measured one (COD 2106385) in space group R-3m."]}, "run_times": {"this_property": ["The learned potential PET-OMat, relaxations of a supercell with an antisite pair (72 atoms, 1 defect position): 38 s on 16 vCPUs (AMD EPYC).", "r²SCAN relaxation in a fixed cell, 2 runs (72 atoms, 9 k-points, 4 steps): 32 to 33 s each on 16 vCPUs (AMD EPYC).", "r²SCAN single point, 3 runs (72 atoms): from 36 s (18 k-points) to 50 s (9 k-points, spin-polarised) on 16 vCPUs (AMD EPYC), summing to 2.1 min.", "r²SCAN single point, 2 runs (12 atoms): 13 s (54 k-points) and 17 s (108 k-points) on 4 vCPUs (AMD EPYC).", "Together these used 63 vCPU-minutes.", "Its runs, timed or not, include those on the perfect crystal."]}}